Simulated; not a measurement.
{"material": "amorphous Si₀.₆Ti₀.₄O₂ on 4H-SiC", "family": "amorphous insulators on GaN and silicon carbide", "design": {"channel": "4H-SiC", "host": "Si", "guest": "Ti", "share": 0.4, "nitrogen": 0}, "what": "one cell of amorphous Si₀.₆Ti₀.₄O₂", "formula": "Ti15O74Si22", "method": "Quenched from the melt with the learned potential PET-MAD, which also gave the vibrations, and relaxed with its cell in r²SCAN (our DFT code). The gap with vibrations is from one snapshot, so its difference from the gap at rest is noisy. A gap is at Γ. It passes over one filled level for every 20 anions, and up to as many empty ones that are spread over fewer than ten atoms. The optical permittivity is from r²SCAN in VASP.", "check_against_measurements": {"summary": "Barriers for holes were compared with 18 photoemission values from three groups, mostly of simple oxides on GaN. A change of insulator within one group's values was 0.63 eV off, against 1.03 eV for predicting no change, but among the metal oxides alone it was hardly better than predicting no change. Barriers for electrons failed the same check (1.6 eV off, no better than no change), and oxynitrides, the interface's own dipole and the other properties are unchecked.", "properties": {"barrier for holes": {"bar": "missed, with an error in a change of 0.63 eV, where 0.5 was allowed and predicting no change gives 1.03", "least_change_taken_as_resolved": "0.65 eV"}}, "failed": {"barrier for electrons": "an error in a change of 1.63 eV, against a bar of 0.50 and 1.60 for predicting no change"}}, "known_limit": "Against 12 measured cases on GaN and SiC, ten of this method's conduction edges were within about 0.8 eV, as often high as low. MgO's was about 3 eV too low, and that of an oxide of Al and Ti 1.5 eV too high. So a change in the barrier for electrons between insulators was no better than predicting none.", "caveats": ["By our own rule, a cell is partly crystallised if its cations' strongest Bragg peak is over half a perfect crystal's. Glassy ones have 0.15 to 0.4 of it, and some lie between.", "The hybrid's gaps of these glasses can miss those of real films by about 2 eV either way. Silica's is 9.9 eV against a measured 8.9 (Afanas'ev and Stesmans, 2000), and MgO's barriers on GaN are 2.3 eV for holes and 0.1 for electrons, against a measured 1.2 and 2.8 (Supardan and colleagues, 2019)."], "quench_ps": 13.8, "partly_crystallised": false, "density_g_cm3": 2.392, "optical_permittivity_zz": 2.642, "gap_ev": {"r2scan": 3.897, "hse06": 5.168, "dielectric_dependent_pbe0": 7.26, "dielectric_dependent_pbe0_with_vibrations": 7.096}, "cations": {"Si": {"anions_around": 4.0, "median_bond_angstrom": 1.624}, "Ti": {"anions_around": 4.6, "median_bond_angstrom": 1.829}}, "largest_force_left_ev_angstrom": 0.023, "structure_from_learned_potential": {"lattice_angstrom": [[12.056, 0.0, 0.0], [0.0, 12.056, 0.0], [0.0, 0.0, 12.056]], "sites_fractional": [["Ti", 0.4594, 0.1798, 0.2387], ["O", 0.9085, 0.0752, 0.0093], ["O", 0.7224, 0.841, 0.4256], ["Ti", 0.9618, 0.4465, 0.8389], ["Si", 0.8932, 0.2116, 0.7442], ["Ti", 0.5718, 0.8194, 0.446], ["O", 0.1336, 0.4708, 0.1618], ["Si", 0.1307, 0.8242, 0.2731], ["Si", 0.5277, 0.6267, 0.2471], ["O", 0.3035, 0.2377, 0.4476], ["Si", 0.8683, 0.368, 0.3087], ["O", 0.0641, 0.9136, 0.3474], ["O", 0.3696, 0.7392, 0.6459], ["Si", 0.0224, 0.1924, 0.3575], ["Si", 0.196, 0.4783, 0.5232], ["Si", 0.4937, 0.7612, 0.6894], ["O", 0.8012, 0.9243, 0.9059], ["O", 0.0021, 0.1224, 0.2447], ["Si", 0.0966, 0.98, 0.4592], ["O", 0.5621, 0.644, 0.693], ["O", 0.6897, 0.1072, 0.9802], ["O", 0.9857, 0.463, 0.987], ["O", 0.4015, 0.625, 0.1956], ["Ti", 0.9407, 0.1733, 0.1191], ["O", 0.2168, 0.6953, 0.074], ["O", 0.9151, 0.3411, 0.1796], ["Si", 0.118, 0.1206, 0.7288], ["O", 0.9053, 0.6967, 0.4884], ["O", 0.3773, 0.4022, 0.8109], ["O", 0.2103, 0.1495, 0.6354], ["O", 0.4747, 0.9252, 0.4039], ["O", 0.9365, 0.4864, 0.3225], ["O", 0.7373, 0.3835, 0.3233], ["O", 0.4783, 0.8282, 0.8053], ["Ti", 0.7727, 0.6834, 0.1667], ["Ti", 0.2566, 0.4112, 0.1181], ["O", 0.8047, 0.2835, 0.6714], ["O", 0.842, 0.6866, 0.9018], ["O", 0.1163, 0.8642, 0.1456], ["O", 0.5611, 0.4999, 0.2742], ["Si", 0.2791, 0.2507, 0.581], ["O", 0.5836, 0.1022, 0.2226], ["O", 0.199, 0.3611, 0.5907], ["O", 0.2522, 0.4467, 0.4033], ["Ti", 0.2606, 0.4771, 0.8683], ["Ti", 0.8887, 0.8149, 0.9611], ["O", 0.524, 0.2931, 0.3221], ["O", 0.4342, 0.1775, 0.8669], ["O", 0.2357, 0.337, 0.9871], ["O", 0.2505, 0.8663, 0.9499], ["Si", 0.1742, 0.2131, 0.9675], ["O", 0.46, 0.1948, 0.0823], ["O", 0.5255, 0.7057, 0.3557], ["Si", 0.2488, 0.3199, 0.3561], ["O", 0.2835, 0.6176, 0.8098], ["O", 0.2684, 0.1251, 0.0066], ["Ti", 0.3346, 0.9552, 0.3619], ["O", 0.1228, 0.2795, 0.3373], ["O", 0.8239, 0.1175, 0.8091], ["O", 0.633, 0.3298, 0.1401], ["O", 0.2637, 0.836, 0.2982], ["O", 0.3993, 0.2583, 0.6391], ["O", 0.5545, 0.8329, 0.5944], ["Si", 0.1559, 0.8094, 0.0289], ["O", 0.2316, 0.9833, 0.4684], ["O", 0.0429, 0.8012, 0.959], ["O", 0.8037, 0.4449, 0.8182], ["O", 0.9153, 0.2699, 0.3868], ["O", 0.621, 0.6727, 0.1601], ["Si", 0.7277, 0.3823, 0.7269], ["Ti", 0.4008, 0.8591, 0.9316], ["Si", 0.8024, 0.0567, 0.9262], ["Ti", 0.9934, 0.6119, 0.3967], ["O", 0.4238, 0.7342, 0.0123], ["O", 0.1191, 0.989, 0.759], ["Si", 0.8834, 0.6777, 0.7719], ["Ti", 0.9759, 0.4754, 0.1297], ["O", 0.9567, 0.2971, 0.8255], ["Si", 0.3435, 0.6498, 0.0774], ["O", 0.8621, 0.5721, 0.1259], ["Si", 0.6139, 0.3768, 0.2651], ["O", 0.9399, 0.8005, 0.7537], ["O", 0.3102, 0.3208, 0.2339], ["O", 0.7759, 0.6719, 0.6951], ["Si", 0.4019, 0.1216, 0.9845], ["O", 0.8047, 0.6754, 0.3134], ["O", 0.0699, 0.2227, 0.0475], ["Si", 0.7818, 0.7208, 0.4384], ["O", 0.0398, 0.9144, 0.5606], ["O", 0.2621, 0.5671, 0.5955], ["O", 0.6111, 0.3282, 0.7698], ["O", 0.4422, 0.9926, 0.986], ["O", 0.3535, 0.0789, 0.2792], ["O", 0.0773, 0.5355, 0.4936], ["O", 0.8349, 0.8024, 0.1018], ["Ti", 0.6586, 0.1782, 0.1121], ["O", 0.1599, 0.748, 0.6822], ["O", 0.3251, 0.5226, 0.027], ["O", 0.9958, 0.152, 0.6802], ["Si", 0.6779, 0.6066, 0.6343], ["Ti", 0.4648, 0.2901, 0.7715], ["Si", 0.2656, 0.6662, 0.6858], ["O", 0.1312, 0.4449, 0.819], ["O", 0.0777, 0.7017, 0.3064], ["O", 0.1517, 0.1899, 0.8387], ["O", 0.7937, 0.1732, 0.1657], ["O", 0.9685, 0.5775, 0.7544], ["O", 0.6919, 0.474, 0.633], ["O", 0.6862, 0.6502, 0.5054], ["O", 0.0487, 0.1052, 0.4539], ["Ti", 0.0656, 0.8618, 0.6967]]}, "structure_after_r2scan": {"lattice_angstrom": [[11.751, 0.026, 0.177], [0.026, 12.038, 0.099], [0.177, 0.099, 12.371]], "sites_fractional": [["Ti", 0.4546, 0.1778, 0.2347], ["O", 0.9115, 0.0711, 0.0112], ["O", 0.7198, 0.8377, 0.4146], ["Ti", 0.9649, 0.4507, 0.844], ["Si", 0.9022, 0.2166, 0.7485], ["Ti", 0.5669, 0.8138, 0.4467], ["O", 0.1395, 0.4641, 0.1559], ["Si", 0.1276, 0.8212, 0.2752], ["Si", 0.5188, 0.6213, 0.2579], ["O", 0.3086, 0.2401, 0.446], ["Si", 0.867, 0.3644, 0.303], ["O", 0.0568, 0.9039, 0.3544], ["O", 0.3701, 0.7362, 0.6324], ["Si", 0.0244, 0.19, 0.3507], ["Si", 0.1916, 0.4772, 0.5195], ["Si", 0.4898, 0.7643, 0.6853], ["O", 0.7944, 0.9279, 0.9121], ["O", 0.0136, 0.124, 0.2381], ["Si", 0.0896, 0.9755, 0.4589], ["O", 0.5624, 0.6486, 0.697], ["O", 0.6904, 0.1169, 0.9791], ["O", 0.9833, 0.4644, 0.989], ["O", 0.3962, 0.6266, 0.1971], ["Ti", 0.9442, 0.1701, 0.117], ["O", 0.2132, 0.693, 0.0776], ["O", 0.9147, 0.3387, 0.1761], ["Si", 0.1297, 0.1228, 0.7283], ["O", 0.9112, 0.7018, 0.4871], ["O", 0.3827, 0.4062, 0.8086], ["O", 0.2234, 0.1472, 0.6326], ["O", 0.4759, 0.9227, 0.3993], ["O", 0.9393, 0.4797, 0.3151], ["O", 0.7325, 0.3821, 0.3187], ["O", 0.4636, 0.8287, 0.7976], ["Ti", 0.7744, 0.6829, 0.1783], ["Ti", 0.2668, 0.4056, 0.1125], ["O", 0.8145, 0.2893, 0.6761], ["O", 0.8298, 0.6906, 0.9038], ["O", 0.1095, 0.8628, 0.1514], ["O", 0.5443, 0.4914, 0.2818], ["Si", 0.2856, 0.2536, 0.5766], ["O", 0.5808, 0.0966, 0.2149], ["O", 0.1976, 0.3599, 0.5872], ["O", 0.2549, 0.4484, 0.4027], ["Ti", 0.267, 0.4842, 0.8686], ["Ti", 0.8782, 0.8145, 0.9673], ["O", 0.5204, 0.2804, 0.3264], ["O", 0.4344, 0.1793, 0.8659], ["O", 0.2455, 0.3352, 0.9849], ["O", 0.2459, 0.8683, 0.9581], ["Si", 0.1778, 0.2152, 0.9608], ["O", 0.4564, 0.1918, 0.0789], ["O", 0.5153, 0.6962, 0.3657], ["Si", 0.2534, 0.3226, 0.3558], ["O", 0.2847, 0.6203, 0.7996], ["O", 0.2654, 0.1212, 0.004], ["Ti", 0.3329, 0.9523, 0.3588], ["O", 0.1254, 0.2807, 0.3378], ["O", 0.834, 0.1194, 0.8133], ["O", 0.6217, 0.3285, 0.1449], ["O", 0.2636, 0.8351, 0.295], ["O", 0.4062, 0.2678, 0.6345], ["O", 0.5562, 0.8363, 0.592], ["Si", 0.1497, 0.8079, 0.037], ["O", 0.228, 0.9754, 0.4665], ["O", 0.0352, 0.7952, 0.9711], ["O", 0.8037, 0.4482, 0.8209], ["O", 0.9103, 0.263, 0.3777], ["O", 0.6208, 0.6668, 0.1767], ["Si", 0.733, 0.3868, 0.7295], ["Ti", 0.3985, 0.8593, 0.9301], ["Si", 0.8054, 0.0602, 0.9289], ["Ti", 0.9879, 0.6076, 0.3915], ["O", 0.426, 0.7356, 0.0122], ["O", 0.1259, 0.9907, 0.7585], ["Si", 0.882, 0.6842, 0.7791], ["Ti", 0.9787, 0.4732, 0.1285], ["O", 0.9617, 0.3006, 0.8295], ["Si", 0.3444, 0.6503, 0.0793], ["O", 0.8639, 0.5748, 0.1295], ["Si", 0.6053, 0.3713, 0.2688], ["O", 0.9391, 0.8081, 0.7643], ["O", 0.3168, 0.3221, 0.2342], ["O", 0.7812, 0.6773, 0.6955], ["Si", 0.4032, 0.1202, 0.9819], ["O", 0.8158, 0.6664, 0.3215], ["O", 0.0663, 0.2292, 0.0357], ["Si", 0.7857, 0.722, 0.4389], ["O", 0.0292, 0.9206, 0.565], ["O", 0.2512, 0.5684, 0.591], ["O", 0.6143, 0.3285, 0.7701], ["O", 0.446, 0.9911, 0.9809], ["O", 0.3458, 0.0777, 0.2767], ["O", 0.068, 0.5276, 0.4884], ["O", 0.8247, 0.8044, 0.1071], ["Ti", 0.6575, 0.1797, 0.111], ["O", 0.1563, 0.752, 0.6785], ["O", 0.3319, 0.5248, 0.0256], ["O", 0.0071, 0.1599, 0.6818], ["Si", 0.6818, 0.6119, 0.6385], ["Ti", 0.4659, 0.2899, 0.7673], ["Si", 0.2621, 0.6661, 0.6778], ["O", 0.136, 0.4465, 0.8248], ["O", 0.0789, 0.695, 0.3033], ["O", 0.1637, 0.1926, 0.834], ["O", 0.794, 0.1719, 0.1653], ["O", 0.9733, 0.5859, 0.7663], ["O", 0.6991, 0.4794, 0.6377], ["O", 0.6885, 0.6542, 0.5112], ["O", 0.045, 0.1018, 0.4462], ["Ti", 0.0639, 0.8687, 0.6967]]}, "run_times": ["r²SCAN and HSE06 on the channel's crystal in our DFT code (8 atoms): 8 s on 16 vCPUs (Intel Xeon).", "melt, quench and vibrations of the glass with PET-MAD, 6 runs (111 atoms): 844 to 1,694 s each on 4 vCPUs (AMD EPYC, Intel Xeon).", "r²SCAN relaxation of the glass in our DFT code, 6 runs (111 atoms): 128 to 650 s each on 16 vCPUs (AMD EPYC).", "levels of the glass in our DFT code, once with HSE06 and twice with dielectric-dependent PBE0, 6 runs (111 atoms): 292 to 588 s each on 16 vCPUs (AMD EPYC, Intel Xeon).", "melt and quench of the insulator on the channel with PET-MAD, 10 runs (285 atoms): 704 to 1,877 s each on 16 vCPUs (AMD EPYC, Intel Xeon).", "r²SCAN relaxation of the stack in our DFT code, 10 runs (381 atoms): 208 to 591 s each on 16 vCPUs (AMD EPYC, Intel Xeon)."]}